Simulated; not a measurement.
{"formula": "Mn0.25Co0.75Sn2", "space_group": "I4/mcm", "property": "random alloy", "of": {"alloy": "Mn1-xCoxSn2", "x": 0.75}, "method": {"name": "r²SCAN on a special quasirandom cell of 48 atoms, at 0 K and without the entropy of mixing", "program": "The DFT code, and icet 4.0 for the arrangement", "known_error": "We have no test on such alloys, and in our tests on eight alloys of two metals, the mixing energy missed the measured or fitted one by 17 meV per atom on average, and by 48 in Cu–Au."}, "notes": ["In our tests on metals, r²SCAN made strong magnets' moments 14% too large on average, and gave moments to many that have no magnetic order, which can also shift a mixing energy.", "The cell holds only 4 Mn atoms, so it is a rough stand-in for a random alloy.", "The distances are means over each shared site's 10 nearest atoms.", "r²SCAN puts the magnetic metals Cr, Fe and Co too low in energy beside many of their compounds, so one that has been made can seem unstable, most of all where that element is among its competing phases. In our tests, the formation energies of CoSb, Co₂P, Zr₂Co, HfCo₂, FeGe, FeSi and Cr₃Si lay about 0.1 to 0.2 eV per atom above measured ones, but those of Pt's alloys with Cr or Fe (CrPt₃, FePt, FePt₃ and Fe₃Pt) lay about as far below. r²SCAN puts grey tin, the reference for Sn, about 0.1 eV per atom too far below white tin, the metal (against the real difference in Mehl et al., arXiv:2010.07168). So a metal's formation energy can be about 0.1 eV too high for each Sn atom, as our fit to measured intermetallics also finds, with a wide scatter. That changes its energy above the hull only where elemental Sn is a competing phase."], "values": {"mixing_energy_meV_per_atom": 7.7, "interaction_parameter_eV_per_shared_site": 0.123, "formation_energy_eV_per_atom": 0.096, "net_spin_moment_μB_per_atom": null, "mean_sizes_of_spin_moments_in_atomic_spheres_μB": {"Co": 0.92, "Mn": 3.38}, "density_g_per_cm3": 8.64, "volume_Å3_per_atom": 18.92, "volume_above_vegards_law_percent": 0.4, "mean_nearest_neighbour_distances_Å": {"Mn–Mn": 2.75, "Mn–Co": 2.66, "Mn–Sn": 2.82, "Co–Co": 2.78, "Co–Sn": 2.75}}, "structure": {"cell": {"a": 6.447, "c": 5.464}, "sites": [[{"Mn": 0.25, "Co": 0.75}, "4a", 0, 0, 0.25], ["Sn", "8h", 0.1653, 0.6653, 0]], "relaxed_in": "r²SCAN", "starting_structure": "one between the relaxed MnSn2 and CoSn2, both begun in the structure of MnSn2, which is a measured one from the Crystallography Open Database"}, "ground_state": {"method": "r²SCAN", "program": "dft", "energy_above_hull_meV_per_atom": 140}, "notes_on_the_results": {"notes": ["Among measured and predicted phases the hull is of Sn, Co2MnSn (Fm-3m) and Co, and lies 132 meV per atom below the end members in this structure, from which the mixing energy is taken.", "The mixing energy takes the end members on the cell's own k-points, and would be 7.6 meV per atom with them on their usual meshes. In our tests on small cells of metals, the k-points left errors of up to 4 meV per atom in the mixing energy.", "The cell's spins were started in the antiferromagnetic order that was found for MnSn2. No other start was tried, so a lower state may exist, and a real alloy's spins may be disordered. The mixing energy is taken from each end member's own lowest state, which for CoSn2 is antiferromagnetic.", "Of its spins, 2 of the 12 on Co ended reversed.", "The cell's net moment of 0.10 μB per atom doesn't count as a value, since it depends on how this one arrangement shares the atoms between the two directions of spin.", "The structure is the supercell's average, in MnSn2's symmetry, and the atoms lie up to 0.13 Å from its sites. A learned potential took the relaxation's first steps, and DFT finished it.", "The formation energy is relative to ferromagnetic fcc Co (lower in r²SCAN than its usual form), antiferromagnetic δ-Mn (lower in r²SCAN than its usual form) and grey Sn."]}, "run_times": {"this_property": ["r²SCAN single point, 11 runs (spin-polarised): from 10 s (6 atoms, 7×7×7 k-mesh, light settings) to 30 s (12 atoms, 160 k-points, light settings) on 4 vCPUs (Intel Xeon), summing to 3.6 min.", "r²SCAN single point, 6 runs (spin-polarised): from 7 s (12 atoms, 180 k-points, light settings) to 18 s (12 atoms, 384 k-points) on 16 vCPUs, summing to 65 s.", "r²SCAN relaxation, 7 runs (spin-polarised): from 7 s (6 atoms, 7×7×7 k-mesh, 7 steps) to 25 s (24 atoms, 192 k-points, 5 steps) on 16 vCPUs (AMD EPYC), summing to 85 s.", "r²SCAN single point with band energies (24 atoms, 192 k-points, bands at 66 k-points, spin-polarised): 33 s on 16 vCPUs (AMD EPYC).", "r²SCAN single point with density of states (24 atoms, 75 k-points, 600-point k-mesh for the density of states, spin-polarised): 40 s on 16 vCPUs (Intel Xeon).", "r²SCAN+SOC single point with density of states (24 atoms, 75 k-points, 600-point k-mesh for the density of states): 13 min on 16 vCPUs (AMD EPYC).", "The learned potential PET-OMat, first guess at the structure, which DFT may not use (6 atoms): 9 s on 4 vCPUs (Intel Xeon).", "r²SCAN single point, 8 runs: from 6 s (6 atoms, 8×8×8 k-mesh, light settings) to 22 s (12 atoms, 256 k-points, spin-polarised, light settings) on 4 vCPUs (AMD EPYC), summing to 96 s.", "r²SCAN single point, 7 runs (spin-polarised): from 10 s (12 atoms, 256 k-points, light settings) to 8.8 min (48 atoms, 120 k-points) on 16 vCPUs (AMD EPYC), summing to 12 min.", "r²SCAN relaxation, 2 runs (6 atoms, 7×7×7 k-mesh): 9 s (5 steps) and 12 s (4 steps) on 4 vCPUs (AMD EPYC).", "r²SCAN relaxation, 3 runs: from 9 s (6 atoms, 768 k-points, 4 steps) to 12 min (48 atoms, 48 k-points, spin-polarised, 6 steps) on 16 vCPUs (AMD EPYC), summing to 13 min.", "r²SCAN single point with band energies (12 atoms, 384 k-points, bands at 123 k-points, spin-polarised): 22 s on 16 vCPUs (AMD EPYC).", "The learned potential PET-OMat, relaxations of the shaken end members, with the choice of their supercell (48 atoms): 23 s on 4 vCPUs (AMD EPYC).", "icet and the learned potential PET-OMat, search for a special quasirandom structure, and its relaxation to start DFT from (48 atoms): 24 s on 4 vCPUs (AMD EPYC).", "Together these used 12 vCPU-hours.", "Of these, the runs added for a random alloy's supercell (methods run: r²SCAN, a learned potential) used 8.0 vCPU-hours.", "A calculation may also rest on runs that weren't added for it.", "Its runs, timed or not, include those on its pure end members."]}}